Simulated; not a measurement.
{"formula": "SrZnGe", "space_group": "P6_3/mmc", "property": "orbital make-up of the electronic states", "method": {"name": "r²SCAN, with Löwdin's projections of the states", "program": "our DFT code", "known_error": "In our tests on 61 crystals, our DFT code and VASP agreed within 0.05 eV on a centre and 1 point on a share nine times in ten, but another choice of orbitals often changes a share by 10 to 60% of itself, and typically moves a centre by 0.1 eV, or by 0.3 for an early metal's d and 0.7 for a metal's p."}, "notes": ["Our DFT code projects the states on free atoms' orbitals, made orthogonal by Löwdin's method, and our own script averages over energy, so counts and shares are approximate.", "A shell's centre is the mean energy of the middle 80% of its filled states, over all its element's atoms, and its marks are the means around their 10% and 90% points. Its count includes its share of the bonds, so a formally empty shell has one too.", "In our tests against measurement (in arXiv:1505.05245 and arXiv:2007.11150), r²SCAN put the d states of Zn and Cd 1.6 to 3.2 eV too high.", "Energies are from the Fermi level, and states are counted down to −17 eV. A shell may have gaps between its marks, so its centre is a mean and needn't be a level. Weight in a distant band can pull a mark far out, and the centre too.", "Densities of states are of both spins, and are converged to about 5%, except beside narrow peaks and in dips. Those at the Fermi level are averaged over about 0.1 eV, so beside a steep edge they take in its tail.", "The rest of the states lies in shells that aren't named, such as most elements' outer s, or in no orbital, as between the atoms. Most metals' empty p shells aren't projected on, so their neighbours' counts and shares take in part of that weight.", "The empty d shell of Sr is projected on for the shares, and not for the counts.", "The d shell of Sr is wide enough to take in part of the neighbours' states, so its weight at the Fermi level can be too high."], "caution": "The crystal's structure or ground state is in some doubt; see the notes after the results.", "values": {"filled_shells": {"Zn 3d": {"electrons_per_atom": 10.0, "centre_eV": -7.7, "lower_mark_eV": -7.9, "upper_mark_eV": -7.4}, "Ge 4s": {"electrons_per_atom": 1.7, "centre_eV": -8.54, "lower_mark_eV": -9.6, "upper_mark_eV": -4.5}, "Ge 4p": {"electrons_per_atom": 4.3, "centre_eV": -2.17, "lower_mark_eV": -5.0, "upper_mark_eV": -1.0}}, "states_at_the_fermi_level_per_eV_per_atom": 0.14, "mean_states_per_eV_per_atom_in_ranges_from_the_fermi_level": {"−1.5 to 0 eV": 0.43, "−0.3 to 0 eV": 0.066, "0 to 0.3 eV": 0.26, "0 to 1.5 eV": 0.37}, "shares_at_the_fermi_level_percent": {"Sr 4d": 58, "Ge 4p": 21, "Zn 3d": 1, "the rest": 20}, "states_at_the_fermi_level_per_eV_per_atom_of_its_element": {"Sr 4d": 0.24, "Zn 3d": 0.003, "Ge 4s": 0.001, "Ge 4p": 0.086}}, "structure": {"cell": {"a": 4.339, "c": 8.992}, "sites": [["Sr", "2a", 0, 0, 0], ["Zn", "2c", "1/3", "2/3", 0.25], ["Ge", "2d", "1/3", "2/3", 0.75]], "relaxed_in": "r²SCAN", "starting_structure": "a calculated one from the Open Quantum Materials Database"}, "ground_state": {"method": "r²SCAN", "program": "our DFT code", "energy_above_hull_meV_per_atom": 0, "magnetic_order": "none"}, "notes_on_the_results": {"notes": ["Within 1.5 eV of the Fermi level the density of states, per eV and atom and averaged over about 0.1 eV, is highest (1.16) at −1.15 eV. It stays above half of that from −1.83 to −0.98 eV, which reaches beyond those 1.5 eV. Within 1.5 eV of the Fermi level it is lowest (0.058) at −0.15 eV.", "The remaining notes are on the crystal's structure and ground state.", "Learned potentials relaxed some other structures of this formula and put them higher, and DFT didn't calculate them, so one may still be lower."]}, "run_times": {"this_property": ["Our DFT code, r²SCAN single point with density of states, 2 runs (6 atoms, 400 k-points, 2,592-point k-mesh for the density of states): 27 to 31 s each on 4 vCPUs (AMD EPYC).", "Of these, the runs added for the analysis of the shells (methods run: r²SCAN) used 1.8 vCPU-minutes.", "Of these, the runs added for the analysis of the Fermi level (methods run: r²SCAN) used 2.1 vCPU-minutes.", "A calculation may also rest on runs that weren't added for it."]}}